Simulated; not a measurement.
{"formula": "Li4PdIrO6", "space_group": "C2", "property": "electric field gradients and quadrupole couplings", "method": {"name": "r²SCAN", "program": "dft", "known_error": "These runs use the DFT code's usual PAW data, as the ground state did."}, "notes": ["The gradients are for atoms at rest. Vzz is the tensor's principal value of largest size. A coupling is the size of eQVzz/h, for the isotope's tabulated quadrupole moment Q (Stone, IAEA, INDC(NDS)-0833, 2021). A site's number counts its element's sites in the structure's order.", "Spin–orbit coupling is left out, which can move the gradients at and beside Ir. In our tests it moved some heavy elements' by next to nothing, and Bi's in Bi₂Se₃ by over half.", "The gradient at Ir depends on how its open d shell is filled, which spin–orbit coupling, left out here, can change. In our tests on four salts of Fe with nearly degenerate d orbitals, the splittings were mostly 1.6 to 3 times too large.", "The remaining notes are on the crystal's structure and ground state.", "The magnetic orders were compared without spin–orbit coupling, which is strong on Ir, and can change which is lowest.", "r²SCAN can choose the wrong magnetic order, or give one to a crystal that really has none."], "caution": "Some of these results are doubtful; see the notes after them.", "values": {"sites": {"Li1": {"Vzz_1e21_V_per_m2": -0.048, "asymmetry": 0.84, "isotope": "7Li", "quadrupole_coupling_size_MHz": 0.046, "highest_NQR_line_MHz": 0.026}, "Li2": {"Vzz_1e21_V_per_m2": -0.066, "asymmetry": 0.85, "isotope": "7Li", "quadrupole_coupling_size_MHz": 0.064, "highest_NQR_line_MHz": 0.035}, "Li3": {"Vzz_1e21_V_per_m2": -0.109, "asymmetry": 0.31, "isotope": "7Li", "quadrupole_coupling_size_MHz": 0.105, "highest_NQR_line_MHz": 0.053}, "Li4": {"Vzz_1e21_V_per_m2": 0.024, "asymmetry": 0.72, "isotope": "7Li", "quadrupole_coupling_size_MHz": 0.023, "highest_NQR_line_MHz": 0.012}, "Pd": {"Vzz_1e21_V_per_m2": null}, "Ir": {"Vzz_1e21_V_per_m2": -26.5, "asymmetry": 0.07, "Vzz_axis": "towards a neighbouring O", "isotope": "191Ir", "quadrupole_coupling_size_MHz": 524, "highest_NQR_line_MHz": 262}, "O1": {"Vzz_1e21_V_per_m2": -12.0, "asymmetry": 0.38, "isotope": "17O", "quadrupole_coupling_size_MHz": 7.44, "highest_NQR_line_MHz": 2.17}, "O2": {"Vzz_1e21_V_per_m2": -11.9, "asymmetry": 0.46, "isotope": "17O", "quadrupole_coupling_size_MHz": 7.36, "highest_NQR_line_MHz": 2.12}, "O3": {"Vzz_1e21_V_per_m2": -12.2, "asymmetry": 0.41, "isotope": "17O", "quadrupole_coupling_size_MHz": 7.55, "highest_NQR_line_MHz": 2.2}}}, "structure": {"cell": {"a": 5.136, "b": 8.979, "c": 5.055, "beta": 109.64}, "sites": [["Li", "2a", 0, 0, 0], ["Li", "2a", 0, 0.3268, 0], ["Li", "2a", 0, 0.6493, 0], ["Li", "2b", 0, 0.156, 0.5], ["Pd", "2b", 0, 0.4915, 0.5], ["Ir", "2b", 0, 0.8239, 0.5], ["O", "4c", 0.2293, 0.6587, 0.7347], ["O", "4c", 0.2456, 0.8318, 0.269], ["O", "4c", 0.2492, 0.9856, 0.7352]], "relaxed_in": "r²SCAN", "starting_structure": "a calculated one from the Open Quantum Materials Database"}, "ground_state": {"method": "r²SCAN", "program": "dft", "energy_above_hull_meV_per_atom": 34, "magnetic_order": "ferromagnetic", "kind_of_order_is_decided_in_this_method": false}, "notes_on_the_results": {"notes": ["In 10²¹ V/m², Vzz comes out as +2.38 (asymmetry 0.50) at Pd. That isn't given as a value, since it's what is left of large parts that cancel, on which our codes have disagreed.", "By Löwdin's projections in the DFT code, Ir's d orbitals hold 7.01 electrons, and dxy + dx²−y² − (dxz + dyz)/2 − dz² is −0.52, with z along the axis of Vzz. These counts move charge from anions to cations, so they compare only between sites with like neighbours, and to about 0.03 electron. A positive imbalance makes Vzz more positive, but uneven p orbitals, which aren't counted, often outweigh it.", "The gradient at Ir is less sure than the known error says.", "The gradients are those of the magnetic state, whose order, uneven filling of the orbitals or slight distortion can give a site a gradient or an asymmetry that the structure's symmetry forbids. Where it makes a site's atoms differ, the largest is given. Vzz runs from −12.0 to −7.8 at O1 and from −11.9 to −7.9 at O2. An NQR line leaves out the hyperfine field of that order, which would split it.", "Where the asymmetry is near 1, Vzz's sign and axis say little.", "The remaining notes are on the crystal's structure and ground state.", "The magnetic order is undecided, since the lowest states are too close to rank with confidence.", "The gap depends on the order: in r²SCAN and on the same k-points, another state, with opposed spins and no net moment, has a gap that is 0.09 eV wider.", "A distortion to a lower symmetry strains the crystal by up to 1.0% and shifts atoms by up to 0.07 Å, which is averaged out in the structure that is given.", "Without a U, the gap in r²SCAN of a compound with moments on an open d shell can be several times too narrow.", "We don't give the band gap with spin–orbit coupling, which is in doubt."]}, "run_times": {"this_property": ["r²SCAN single point with electric field gradients (48 atoms, 128 k-points, spin-polarised): 2.2 min on 16 vCPUs (AMD EPYC).", "r²SCAN single point (48 atoms, 128 k-points, spin-polarised): 9.3 min on 16 vCPUs (Intel Xeon).", "Together these used 3.1 vCPU-hours."]}}